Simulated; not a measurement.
{"formula": "BaAgSeF", "space_group": "P4/nmm", "property": "spin–orbit splittings at the band edges", "method": {"name": "r²SCAN with spin–orbit coupling", "program": "dft", "known_error": "In our tests on 11 semiconductors with no atom heavier than tellurium, r²SCAN's split-off energies were typically 5% under the measured ones (in Carrier and Wei, arXiv:cond-mat/0403409), while its gaps are usually too narrow, and its spin splittings have had only one test against measurement (Sakano et al., arXiv:1205.3005)."}, "notes": ["The bands, and so the gap, were made self-consistent with spin–orbit coupling, with no atom moved.", "The crystal has an inversion, which with time reversal keeps every level twofold, so no band's spins are split.", "The remaining notes are on the crystal's structure and ground state.", "r²SCAN puts Cu's and Ag's filled d levels too high, so such a compound's gap is typically 0.6 to 1.1 eV too narrow, and can close."], "structure": {"origin_choice": 2, "cell": {"a": 4.354, "c": 9.489}, "sites": [["Ag", "2a", 0.75, 0.25, 0], ["Ba", "2c", 0.25, 0.25, 0.3411], ["Se", "2c", 0.25, 0.25, 0.8185], ["F", "2b", 0.75, 0.25, 0.5]], "relaxed_in": "r²SCAN", "starting_structure": "a calculated one from the Materials Project"}, "values": {"r²SCAN_gap_without_the_coupling_eV": 1.75, "r²SCAN_gap_with_the_coupling_eV": 1.67, "valence_top_at": "Γ", "conduction_bottom_at": "Γ", "valence_spin_splitting_meV": 0, "valence_spin_splitting_coefficient_α_eV_Å": 0, "conduction_spin_splitting_meV": 0, "conduction_spin_splitting_coefficient_α_eV_Å": 0}, "ground_state": {"method": "r²SCAN", "program": "dft", "energy_above_hull_meV_per_atom": 0, "magnetic_order": "none"}, "notes_on_the_results": {"notes": ["Without the coupling, neither edge is a threefold level that lies clear of the other bands, so no split-off energy is given."]}, "run_times": {"this_property": ["r²SCAN+SOC single point with band energies (8 atoms, 64 k-points, with a search for the band edges): 57 s on 16 vCPUs (AMD EPYC)."]}}